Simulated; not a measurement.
{"formula": "Zr6AuBi", "space_group": "Pm-3", "property": "Mössbauer parameters", "of": {"nucleus": "197Au"}, "method": {"name": "r²SCAN", "program": "dft", "known_error": "In our tests on ten salts, and no alloy, its splittings missed the measured ones by 0.4 mm/s on average, and by as much where they were small."}, "notes": ["The parameters are for atoms at rest. They are calculated with harder PAW data than usual. Velocities are for the γ ray of 77.3 keV.", "The line was fitted to shifts from −1.47 to +2.45 mm/s, so one outside that range may be further off.", "The values leave out spin–orbit coupling."], "values": {"sites": {"Au": {"isomer_shift_mm_per_s": null, "quadrupole_splitting_mm_per_s": 0}}}, "structure": {"cell": {"a": 5.597}, "sites": [["Zr", "6f", 0.242, 0, 0.5], ["Au", "1a", 0, 0, 0], ["Bi", "1b", 0.5, 0.5, 0.5]], "relaxed_in": "r²SCAN", "starting_structure": "a calculated one from the Alexandria database"}, "ground_state": {"method": "r²SCAN", "program": "dft", "energy_above_hull_meV_per_atom": 18, "magnetic_order": "none"}, "notes_on_the_results": {"notes": ["At Au the isomer shift comes out as +4.39 mm/s.", "By Löwdin's projections, Au's d orbitals hold 9.46 electrons. These counts move charge from anions to cations, so they compare only between sites with like neighbours, and to about 0.03 electron.", "The isomer shift is against a source in Pt, from the density at the nucleus by a straight line that is fitted to the measured shifts of 12 sites. It misses those by nearly a fifth of their range, so the shift isn't given as a value."]}, "run_times": {"this_property": ["r²SCAN single point with electric field gradients (8 atoms, 2,662 k-points, 800 eV cutoff): 25 s on 16 vCPUs (AMD EPYC).", "r²SCAN single point with electric field gradients (8 atoms, 1,024 k-points, 800 eV cutoff): 46 s on 4 vCPUs (AMD EPYC).", "r²SCAN single point (8 atoms, 500 k-points): 12 s on 4 vCPUs (AMD EPYC).", "Together these used 11 vCPU-minutes."]}}